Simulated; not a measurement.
{"formula": "Na2ZrGe2O7", "space_group": "P-1", "property": "electric field gradients and quadrupole couplings", "method": {"name": "r²SCAN", "program": "dft", "known_error": "In our tests on 74 crystals, 83 quadrupole couplings of various elements lay typically 10% from the measured ones, and within 25% four times in five, though small ones can be far off."}, "notes": ["The gradients are for atoms at rest. Vzz is the tensor's principal value of largest size. A coupling is the size of eQVzz/h, for the isotope's tabulated quadrupole moment Q (Stone, IAEA, INDC(NDS)-0833, 2021). A site's number counts its element's sites in the structure's order.", "The remaining notes are on the crystal's structure and ground state.", "The gap in r²SCAN is typically 20 to 30% too narrow, by our tests."], "caution": "Some of these results are doubtful; see the notes after them.", "structure": {"cell": {"a": 5.641, "b": 6.65, "c": 9.157, "alpha": 70.23, "beta": 89.02, "gamma": 87.21}, "sites": [["Na", "2i", 0.2255, 0.4085, 0.1192], ["Na", "2i", 0.2699, 0.1571, 0.5055], ["Zr", "2i", 0.2678, 0.8014, 0.2771], ["Ge", "2i", 0.1977, 0.5529, 0.6644], ["Ge", "2i", 0.2755, 0.8536, 0.8561], ["O", "2i", 0.0471, 0.0202, 0.7532], ["O", "2i", 0.1021, 0.504, 0.3409], ["O", "2i", 0.2149, 0.5928, 0.8493], ["O", "2i", 0.2517, 0.7906, 0.5142], ["O", "2i", 0.2793, 0.7969, 0.0545], ["O", "2i", 0.4026, 0.3504, 0.6693], ["O", "2i", 0.4461, 0.0905, 0.2301]], "relaxed_in": "r²SCAN", "starting_structure": "a calculated one from the Materials Project"}, "values": {"sites": {"Na1": {"Vzz_1e21_V_per_m2": 1.26, "asymmetry": 0.6, "Vzz_axis": "at 83° to its shortest bond (to O)", "isotope": "23Na", "quadrupole_coupling_size_MHz": 3.17, "highest_NQR_line_MHz": 1.68}, "Na2": {"Vzz_1e21_V_per_m2": -0.98, "asymmetry": 0.58, "Vzz_axis": "towards a neighbouring O", "isotope": "23Na", "quadrupole_coupling_size_MHz": 2.47, "highest_NQR_line_MHz": 1.3}, "Zr": {"Vzz_1e21_V_per_m2": -3.47, "asymmetry": 0.8, "isotope": "91Zr", "quadrupole_coupling_size_MHz": 14.8, "highest_NQR_line_MHz": 4.04}, "Ge1": {"Vzz_1e21_V_per_m2": 7.28, "asymmetry": 0.42, "isotope": "73Ge", "quadrupole_coupling_size_MHz": 34.5, "highest_NQR_line_MHz": 5.67}, "Ge2": {"Vzz_1e21_V_per_m2": 8.39, "asymmetry": 0.21, "isotope": "73Ge", "quadrupole_coupling_size_MHz": 39.8, "highest_NQR_line_MHz": 6.6}, "O1": {"Vzz_1e21_V_per_m2": 9.33, "asymmetry": 0.07, "isotope": "17O", "quadrupole_coupling_size_MHz": 5.78, "highest_NQR_line_MHz": 1.73}, "O2": {"Vzz_1e21_V_per_m2": 8.8, "asymmetry": 0.24, "isotope": "17O", "quadrupole_coupling_size_MHz": 5.45, "highest_NQR_line_MHz": 1.62}, "O3": {"Vzz_1e21_V_per_m2": 8.77, "asymmetry": 0.81, "isotope": "17O", "quadrupole_coupling_size_MHz": 5.43, "highest_NQR_line_MHz": 1.48}, "O4": {"Vzz_1e21_V_per_m2": 9.08, "asymmetry": 0.22, "isotope": "17O", "quadrupole_coupling_size_MHz": 5.62, "highest_NQR_line_MHz": 1.67}, "O5": {"Vzz_1e21_V_per_m2": 9.09, "asymmetry": 0.1, "isotope": "17O", "quadrupole_coupling_size_MHz": 5.63, "highest_NQR_line_MHz": 1.69}, "O6": {"Vzz_1e21_V_per_m2": 9.55, "asymmetry": 0.13, "isotope": "17O", "quadrupole_coupling_size_MHz": 5.91, "highest_NQR_line_MHz": 1.77}, "O7": {"Vzz_1e21_V_per_m2": 9.0, "asymmetry": 0.11, "isotope": "17O", "quadrupole_coupling_size_MHz": 5.57, "highest_NQR_line_MHz": 1.67}}}, "ground_state": {"method": "r²SCAN", "program": "dft", "energy_above_hull_meV_per_atom": 0, "magnetic_order": "none"}, "notes_on_the_results": {"notes": ["Where the asymmetry is near 1, Vzz's sign and axis say little."]}, "run_times": {"this_property": ["r²SCAN single point with electric field gradients (24 atoms, 144 k-points): 14 s on 16 vCPUs (AMD EPYC)."]}}